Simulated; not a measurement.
{"formula": "Ni3Ru2Ir4", "space_group": "C2/m", "property": "magnetic ground state among collinear orders", "method": {"name": "r²SCAN", "program": "dft", "known_error": "On metals of V to Ni other than oxides and halides in our tests, it told rightly whether a magnet has a net moment or is an antiferromagnet in 82 of 96, made strong magnets' net moments 14% too large on average, and gave moments to 13 of 22 that have no magnetic order. Its competing phases and elements may have used any of our builds. Put on one zero, their energies agreed within 0.13 meV per atom in nine of ten, but about one magnetic run in fifty ended in another state."}, "notes": ["The values leave out spin–orbit coupling.", "This is the lowest state found from 11 collinear starts."], "values": {"magnetic_order": "none", "kind_of_order_is_decided_in_this_method": true, "net_moment_μB_per_formula_unit": 0.0}, "structure": {"cell": {"a": 8.433, "b": 3.704, "c": 7.882, "beta": 109.43}, "sites": [["Ni", "2a", 0, 0, 0], ["Ni", "4i", 0.3324, 0, 0.4431], ["Ru", "4i", 0.3324, 0, 0.775], ["Ir", "4i", 0.0064, 0, 0.3407], ["Ir", "4i", 0.3359, 0, 0.1112]], "relaxed_in": "r²SCAN", "starting_structure": "a calculated one from the Alexandria database"}, "ground_state": {"method": "r²SCAN", "program": "dft", "energy_above_hull_meV_per_atom": 57}}